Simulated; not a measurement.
{"formula": "CuMg2GeSe4", "space_group": "I-42m", "property": "optical response and colour of a metal", "method": {"name": "r²SCAN+rVV10", "program": "dft", "known_error": "In our tests on 21 metals, its reflectance near 633 nm missed the measured one by 4 percentage points in the median, but by 19 to 28 in copper, TiN and AuAl₂, and in an earlier test by 38 in VN."}, "notes": ["The spectrum is that of independent particles, without local fields or spin–orbit coupling. The free electrons' damping isn't calculated, but taken as 0.1 eV. The transitions between bands are smeared by 0.1 eV, and their lifetimes, which would smooth peaks and dips, are left out.", "A reflectance is a flat surface's at normal incidence, and the colour is that of its mirror reflection in daylight. They and ε are means over polarisations. The film is free-standing and has that mean ε, and the sunlight is AM1.5G. The sphere is far smaller than the wavelength, and a value for a range is a mean over photon energy. The dip is the lowest clear local minimum from 390 to 750 nm, and its place is only rough.", "The lowest plasmon is taken as the first energy at which ε₁ rises through zero with an ε₂ under 2, or under 5 if that zero is sharp. The strongest peak of energy loss can lie far higher."], "structure": {"cell": {"a": 5.86, "c": 11.518}, "sites": [["Cu", "2a", 0, 0, 0], ["Mg", "4d", 0, 0.5, 0.25], ["Ge", "2b", 0, 0, 0.5], ["Se", "8i", 0.2389, 0.2389, 0.1191]], "relaxed_in": "r²SCAN+rVV10", "starting_structure": "a calculated one from the Alexandria database"}, "values": {"unscreened_plasma_energy_of_free_electrons_eV": 2.06, "least_unscreened_plasma_energy_over_polarisations_eV": 0.91, "polarisation_of_plasmon_and_onset": "across c", "lowest_plasmon_eV": 0.76, "interband_onset_eV": 0.99, "width_of_clear_window_above_plasmon_eV": 0.23, "reflectance_percent": {"450 nm": 19, "550 nm": 24, "633 nm": 20, "650 nm": 19}, "permittivity_at_633_nm": {"ε1": 6.3, "ε2": 2.1}, "dip_in_reflectance": {"wavelength_nm": 690, "reflectance_percent": 17}, "interband_ε2": {"0.5 eV": 0.0, "0.75 eV": 0.0, "1 eV": 0.99, "1.25 eV": 4.9, "1.5 eV": 5.2, "2 eV": 2.2, "3 eV": 2.5, "5 eV": 4.8}, "colour_CIELAB": {"L*": 55, "a*": -1, "b*": 6, "C*": 6}, "sunlight_absorbed_by_an_opaque_piece_percent": 76, "daylight_through_a_10_nm_film_percent": 65, "width_of_hyperbolic_range_eV": 0.34, "absorption_of_a_small_sphere_in_water_um2_per_um3": {"400 to 700 nm": 7.6, "700 to 1350 nm": 5.9}, "mean_interband_ε2_from_800_to_2500_nm": 2.3}, "ground_state": {"method": "r²SCAN+rVV10", "program": "dft", "energy_above_hull_meV_per_atom": 132, "magnetic_order": "none"}, "notes_on_the_results": {"notes": ["The free electrons' plasma energy is 2.06 eV (2.4 across c and 0.9 along c). The plasmon is given for light polarised across c, where the crystal conducts best. With the transitions between bands, the lowest plasmon lies at 0.76 eV, where that polarisation's ε₁ rises through zero and ε₂, with the free electrons' part, is 1.3. By axis, the lowest plasmons are: 0.76 eV across c and none under 8 eV (a zero at 0.32 eV is too damped) along c.", "Up to 8 eV, the mean ε₂ of the transitions between bands has local peaks of 5.1 at 1.4 eV, 4.8 at 2.2 eV, 5.8 at 3.3 eV and 10 at 5.7 eV. For light polarised across c, the ε₂ of the transitions between bands first reaches 1 at 0.99 eV. It stays under 1 from the plasmon up to 0.99 eV, which is a clear window of 0.23 eV.", "At 633 nm, depending on the polarisation, it reflects 19% across c and 22% along c, a contrast of 3 points.", "Between 0.5 and 5 eV, a small sphere of it in water absorbs with its most prominent peak at 0.67 eV, where its cross-section for each volume is 25 μm² per μm³ and ε is −3.3 + 1.9i for the polarisation that absorbs most. The sphere's plasmon needs ε₁ near −3.5 and a small ε₂.", "From 0.37 eV to 0.71 eV the crystal is hyperbolic: ε₁ is negative for one polarisation and positive for another, and in both larger in size than ε₂. The loss matters least at 0.46 eV, where ε is −18 + 5.8i across c and 3.8 + 0.81i along c. Its lower end is set by the positive ε₁, and just beyond it ε is 1.5 + 1.7i along c. Its upper end is set by the negative ε₁, and just beyond it ε is −1.4 + 1.6i across c."]}, "run_times": {"this_property": ["r²SCAN+rVV10 single point with independent-particle optics (8 atoms, 288 k-points, 144-point k-mesh for the optics, 115 bands, k·p interpolation between the k-points): 68 s on 4 vCPUs (AMD EPYC)."]}}